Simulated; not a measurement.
{"fragment": "CCCC(CF2)O", "formula": "C5OF2", "face": "θ-CuAl₂(001)", "about": "Part of a network of reactions for the thermal atomic layer deposition of CuAl2 on itself. The slab was cut from the crystal at rev-vdW-DF2's lattice (a = 6.044, c = 4.870 Å), and is 7.1 Å thick, with its lowest 55% of atoms held and Al outermost. In rev-vdW-DF2 it had the lowest surface energy of 29 endings of 9 low-index faces that aren't polar, each in its smallest cell, at chemical potentials midway between those of the film's equilibria with its two neighbouring solids. In rev-vdW-DF2's tests of this slab with Cl, CO and an adatom, a finer k-mesh than the energies' moved an energy of adsorption by up to 0.07 eV (5.8%), a wider cell (where the site was the same) by 0.02 eV (1.8%), and more held layers by 0.10 eV (8.0%), where the percentages are of those energies' mean size. The film is taken to be this form of the crystal, though it may grow in another, or be amorphous.", "method": "Plane-wave PAW DFT. rev-vdW-DF2 made the structures and vibrations, from starts that learned potentials proposed, and r²SCAN+rVV10, optB88-vdW and RPBE are single points on those structures. optB88-vdW is close kin to rev-vdW-DF2, so their agreement shows little, and RPBE has no dispersion, so it binds large fragments too weakly. A star marks what is adsorbed. Each fragment is alone in its cell on a clean face, where a film that grows is crowded and rough. Energies are electronic, with no zero-point energy unless they say so. The slab is Al64Cu24, with its lowest 48 atoms held, in a cell of 1.46 nm² by 22.5 Å, with a dipole correction. Its k-mesh is 3×3 for structures and 3×3 for energies, which are extrapolated from a Gaussian smearing of 0.2 eV. Each energy had a search for lower electronic states. rev-vdW-DF2's also tested for a magnet, and the other methods have spin only where it found one. Free molecules and solids were relaxed in rev-vdW-DF2 too, in cells and meshes of their own, and each method has one cutoff for them and the slab. Atoms count as bonded within 1.22 times the sum of their covalent radii plus 0.1 Å, and hollows of different stacking aren't told apart. Wavenumbers are with the slab held still, so by the reduced mass the stretch of a bond to one of its atoms is too low, by up to about half where that atom is much the lighter.", "search": "The learned potential PET-MAD relaxed 112 starts, which were made by docking it at random sites. It then tried 96 changes to the lowest. Another learned potential relaxed 144 more starts. DFT relaxed 5 of the proposed structures.", "known_errors": ["Against 9 binding energies of H, O and small molecules on Ru, Rh and Ir, derived from measurements, the mean absolute error was 0.33 eV (29% of the mean size) in rev-vdW-DF2, 0.49 (43%) in r²SCAN+rVV10, 0.33 (29%) in optB88-vdW and 0.29 (25%) in RPBE. In rev-vdW-DF2, all of them were too strong. RPBE's error is mostly that of NH₃ and two alkanes, which it binds too weakly or not at all. In rev-vdW-DF2, 7 differences between them of over 0.2 eV (0.61 on average) were 25% off, and 100% had the right sign. So rev-vdW-DF2 missed our pass mark (0.2 eV and 25%, with differences under 50% off and 85% right in sign). Trends between faces are barely tested. No measured case had a halogen, a precursor or a large ligand, or was on Mo or a compound.", "A random 75 early fragments were searched again, about three times as hard and from another seed. In rev-vdW-DF2 that found a state over 0.1 eV lower (3% of a mean formation energy) in 6 of them, by at most 0.8 eV. The larger ones among them had had about 50 to 65 starts on PET-MAD, where later ones have 112."], "first_starts_that_became_something_else_on_PET-MAD": {"CCCC(CF)O* + F*": 15, "CCCC(C)O* + 2 F*": 8, "CCCCCF* + F* + O*": 4, "CCCCC* + 2 F* + O*": 3, "others": 3}, "formation_energy_eV": {"reaction": "5 CH4(g) + H2O(g) + 2 HF(g) → CCCC(CF2)O* + 12 H2(g)", "rev-vdW-DF2": 8.14, "r²SCAN+rVV10": 9.12, "optB88-vdW": 7.75, "RPBE": 9.97, "range": "2.22 eV, 25% of their mean size (1.37 eV without RPBE)", "signs": "agree"}, "in_rev-vdW-DF2": {"bonded": "C to 3 Al; C to 1 Al (×3); O to 1 Al", "bonds_to_the_slab_Å": {"C1–Al(s)": [2.09, 2.11, 2.14], "C2–Al(s)": [2.3], "C3–Al(s)": [2.1], "O5–Al(s)": [1.83], "C6–Al(s)": [2.2]}, "own_bonds_Å": {"C1–C2": 1.31, "C2–C3": 1.35, "C3–C4": 1.4, "C4–O5": 1.33, "C4–C6": 1.48, "C6–F7": 1.38, "C6–F8": 1.38}, "bader_charge_e": -3.46, "bader_charges_e": {"C1": -1.26, "C2": -0.43, "C3": -0.47, "C4": 0.68, "O5": -1.33, "C6": 0.64, "F7": -0.64, "F8": -0.65}, "work_function_eV": {"clean": 4.06, "with_it": 4.64}, "largest_move_of_a_slab_atom_Å": 0.68, "poses_and_their_eV_above_it_on_the_structures_mesh": [["C to 3 Al; C to 1 Al (×3); O to 1 Al", 0.0], ["C to 2 Al; C to 1 Al (×3); O to 1 Al", 0.13], ["C to 2 Al and 1 Cu; C to 1 Al and 1 Cu; C to 1 Al (×2); O to 2 Al", 0.15], ["C to 2 Al; C to 1 Al (×3); O to 1 Al", 0.19], ["C to 2 Al and 1 Cu; C to 1 Al (×3); O to 1 Al", 0.31]], "structure_Å": "C1 0.00 0.00 1.31; C2 1.11 -0.48 1.81; C3 2.27 -1.18 1.89; C4 3.57 -0.77 2.22; O5 4.60 -1.57 1.97; C6 3.94 0.65 2.42; F7 5.03 0.82 3.25; F8 2.91 1.40 2.95; Al(s) -1.34 1.32 0.40; Al(s) -0.81 -1.48 0.04; Al(s) 1.41 0.70 -0.14; Al(s) 2.32 -2.51 0.27; Al(s) 5.33 -1.52 0.29; Al(s) 4.38 1.39 0.39"}, "run_times": ["a search for a fragment's poses with the learned potential PET-MAD (96 atoms): 896 s on 16 vCPUs (AMD EPYC).", "relaxations with a learned potential, and not DFT (96 atoms): 12 s on one shared H100.", "rev-vdW-DF2 relaxation of a slab, 6 runs (88 to 96 atoms): 45 to 184 s each on 16 vCPUs (AMD EPYC).", "rev-vdW-DF2 single point on a slab, with a search for lower electronic states, 3 runs (88 to 96 atoms): 23 to 263 s each on 16 vCPUs (AMD EPYC).", "r²SCAN+rVV10 single point on a slab, with a search for lower electronic states, 2 runs (88 to 96 atoms): 96 to 172 s each on 16 vCPUs (AMD EPYC).", "optB88-vdW single point on a slab, with a search for lower electronic states, 2 runs (88 to 96 atoms): 29 to 53 s each on 16 vCPUs (AMD EPYC).", "RPBE single point on a slab, with a search for lower electronic states, 2 runs (88 to 96 atoms): 28 to 35 s each on 16 vCPUs (AMD EPYC).", "rev-vdW-DF2 force constants of an adsorbate by finite differences in the DFT code, 2 runs (96 atoms): 598 to 821 s each on 16 vCPUs (AMD EPYC)."]}